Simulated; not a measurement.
{"formula": "Mg3Ti2O7", "space_group": "Cmc2_1", "property": "electric field gradients and quadrupole couplings", "method": {"name": "r²SCAN", "program": "dft", "known_error": "In our tests on 74 crystals, 83 quadrupole couplings of various elements lay typically 10% from the measured ones, and within 25% four times in five, though small ones can be far off."}, "notes": ["The gradients are for atoms at rest. Vzz is the tensor's principal value of largest size. A coupling is the size of eQVzz/h, for the isotope's tabulated quadrupole moment Q (Stone, IAEA, INDC(NDS)-0833, 2021). A site's number counts its element's sites in the structure's order.", "The remaining notes are on the crystal's structure and ground state.", "In a wide-gap oxide of Ti, V, Nb, Ta, Mo or W, the gap in r²SCAN is typically 0 to 15% below the measured edge of absorption, by our tests."], "caution": "Some of these results are doubtful; see the notes after them.", "values": {"sites": {"Mg1": {"Vzz_1e21_V_per_m2": -1.63, "asymmetry": 0.09, "isotope": "25Mg", "quadrupole_coupling_size_MHz": 7.82, "highest_NQR_line_MHz": 2.34}, "Mg2": {"Vzz_1e21_V_per_m2": 0.9, "asymmetry": 0.89, "isotope": "25Mg", "quadrupole_coupling_size_MHz": 4.34, "highest_NQR_line_MHz": 1.17}, "Ti": {"Vzz_1e21_V_per_m2": -2.62, "asymmetry": 0.89, "Vzz_axis": "at 74° to its shortest bond (to O)", "isotope": "49Ti", "quadrupole_coupling_size_MHz": 15.6, "highest_NQR_line_MHz": 3.06}, "O1": {"Vzz_1e21_V_per_m2": -1.81, "asymmetry": 0.05, "isotope": "17O", "quadrupole_coupling_size_MHz": 1.12, "highest_NQR_line_MHz": 0.336}, "O2": {"Vzz_1e21_V_per_m2": 1.75, "asymmetry": 0.35, "isotope": "17O", "quadrupole_coupling_size_MHz": 1.08, "highest_NQR_line_MHz": 0.318}, "O3": {"Vzz_1e21_V_per_m2": -1.75, "asymmetry": 0.64, "isotope": "17O", "quadrupole_coupling_size_MHz": 1.08, "highest_NQR_line_MHz": 0.303}, "O4": {"Vzz_1e21_V_per_m2": -1.38, "asymmetry": 0.54, "isotope": "17O", "quadrupole_coupling_size_MHz": 0.853, "highest_NQR_line_MHz": 0.244}}}, "structure": {"cell": {"a": 17.729, "b": 5.131, "c": 5.316}, "sites": [["Mg", "4a", 0, 0.2411, 0], ["Mg", "8b", 0.1945, 0.2566, 0.1171], ["Ti", "8b", 0.1061, 0.2579, 0.5587], ["O", "4a", 0, 0.1358, 0.6073], ["O", "8b", 0.0798, 0.422, 0.2179], ["O", "8b", 0.1324, 0.0626, 0.8476], ["O", "8b", 0.2062, 0.3721, 0.4913]], "relaxed_in": "r²SCAN", "starting_structure": "a calculated one from the Alexandria database"}, "ground_state": {"method": "r²SCAN", "program": "dft", "energy_above_hull_meV_per_atom": 72, "magnetic_order": "none"}, "notes_on_the_results": {"notes": ["Where the asymmetry is near 1, Vzz's sign and axis say little."]}, "run_times": {"this_property": ["r²SCAN single point with electric field gradients (24 atoms, 200 k-points): 10 s on 16 vCPUs (AMD EPYC)."]}}